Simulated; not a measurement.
{"material": "amorphous Hf₂Si₂O₅N₂", "defect": "Os in place of Hf", "method": "These results are calculated by density functional theory, in the hybrid HSE06 unless a key names another functional. The film is modelled by 6 periodic cells, with no surface, which were chosen from 12 for a low energy, a wide gap and few dangling bonds. First the learned potential PET-MAD-S 1.6 quenched them from the melt at about 70 K/ps, with springs to keep hot anions from pairing. r²SCAN then aged each by keeping whichever of over 100 local disturbances lowered it, and r²SCAN+rVV10 relaxed it to zero stress. Plain r²SCAN then relaxed its atoms once more. Each site is a random Hf atom of a cell. The film only relaxes about the defect, and isn't melted or annealed with it, so an impurity that was there during growth may be bonded otherwise. Our plane-wave PAW DFT code relaxed each charge at fixed volume and spin, first in r²SCAN (500 eV) from distorted starts and from the neighbouring charges' structures, and then in HSE06 (450 eV) from the best of those, at Γ. Spin–orbit coupling and zero-point motion are left out. Charged cells have Kumagai and Oba's correction, and vertical levels that of Gake et al., both in our own code, with the film's dielectric constants from perturbation theory in r²SCAN, at Γ in one to three of its cells.", "known_error": "In our tests, mostly on vacancies, H and main-group guests in oxides and nitrides, a site's thermodynamic level in HSE06 moved by 0.05 eV in VASP at the same structures (root mean square), by 0.2 in a cell four times as large, and by 0.2 with 60% more starts, which moved a mean of six sites by 0.1. Most hardly moved, and a few by 1 eV or more. Those starts moved HSE06's vertical levels by 0.4 eV, and formation energies in both HSE06 and r²SCAN by 0.2, apart from two sites in Si₃N₄. Where we compared them, HSE06's gaps of such cells lay from about 1.5 eV under measured ones (SiO₂ and AlN) to about 1 over (Nb₂O₅), so whether a level near an edge is in a real film's gap isn't settled.", "check_against_measurements": "We found no measured level of an identified defect in an amorphous nitride. In HSE06, eleven vertical levels in amorphous oxides were 0.9 eV from measured absorption, photoemission and detrapping energies (root mean square), which misses our bar of 0.6, though an absorption also has the attraction that these leave out. The error in a change was 1.2 eV, against 2.1 for predicting none. HSE06's thermodynamic levels in two silicate glasses failed against redox potentials in melts: under 80% of pairs were in order, and changes were worse than predicting none. A melt compensates each charge and these cells don't, and the errors follow the defect's charge, by about 1 eV for each unit.", "definitions": "A level is the Fermi level at which two relaxed charges are equal in energy, whatever barrier lies between them. A vertical level keeps the atoms of its first charge, and has no attraction between electron and hole. Each method's edges are its own highest filled and lowest empty levels of the same cell with nothing added. They can be tail states, and they and the film's own traps can lie on the miscoordinated atoms that a fast quench leaves. U is the level at which a charge gains an electron less that at which it loses one. It is given only at sites where every carrier is on or beside the defect, and the spin on the Os changes in both steps with no bond between anions made or broken, so its mean needn't be the difference of the mean levels. A carrier counts as spread if under about half of it lies in a sphere of 15 atoms' volume. So small a cell can't hold a shallow, hydrogen-like state. A state with no unpaired electron is spin-restricted. Each method has its own state of each charge, which is the lowest that it found, except that one with a spread carrier has to be 0.7 eV lower to count, and one with a carrier trapped elsewhere 0.5 eV. Charges that weren't tried can be lower, as the film itself can trap further carriers. A bond is any contact within 0.45 Å of the covalent radii's sum that no third atom bridges at over 80°. Formation energies have the Fermi level at the method's own valence edge, and exchange atoms with hcp Os and hcp Hf. They leave out what the glass itself gained, where undoing the defect shows a gain. If the Os held all the change, its formal valence would be the charge plus 4. An atom's spin or share is that in its Voronoi cell.", "charges_tried": ["+2", "+1", "0", "−1", "−2"], "site": "3 of 6", "place_angstrom": [3.77, 10.14, 5.66], "bonds_of_the_Hf_that_was_there_in_r2scan": "O at 2.04, O at 2.05, N at 2.07, O at 2.19, N at 2.26, O at 2.34, O at 2.34 Å", "the_host_cells_atoms_by_number_of_bonds_in_r2scan": {"Hf": {"5": 3, "6": 10, "7": 6, "8": 1}, "N": {"3": 8, "4": 12}, "O": {"2": 19, "3": 29, "4": 2}, "Si": {"4": 20}}, "structure_before_relaxing_made_from_the_r2scan_host": {"lattice_angstrom": [[11.173, -0.176, -0.069], [-0.179, 10.905, -0.076], [-0.07, -0.076, 11.481]], "positions_angstrom": {"Hf1": [9.82, 8.28, 0.69], "Hf2": [6.39, 10.63, 3.7], "Hf3": [3.21, 0.43, 2.74], "Hf4": [1.34, 8.07, 3.59], "Hf5": [1.79, 8.19, 10.33], "Hf6": [5.56, 7.29, 6.98], "Hf7": [5.02, 3.92, 2.46], "Hf8": [0.6, 6.17, 7.95], "Hf9": [10.5, 5.46, 2.31], "Hf10": [8.42, 5.91, 7.16], "Hf11": [1.84, 3.45, 2.27], "Hf12": [9.34, 8.34, 8.86], "Hf13": [0.58, 10.73, 4.97], "Hf14": [7.4, 6.37, 3.82], "Hf15": [4.96, 10.08, 8.61], "Hf16": [9.96, 3.58, 8.81], "Hf17": [3.8, 6.68, 1.12], "Hf18": [6.39, 7.44, 10.22], "Hf19": [0.14, 4.32, 5.33], "N20": [3.0, 10.17, 9.88], "N21": [1.26, 10.11, 2.89], "N22": [10.41, 0.23, 6.31], "N23": [4.33, 10.01, 3.67], "N24": [6.77, 5.69, 5.77], "N25": [5.77, 7.52, 0.62], "N26": [3.21, 7.57, 2.92], "N27": [-0.15, 3.75, 3.24], "N28": [8.05, 8.77, 10.76], "N29": [10.16, 4.67, 6.95], "N30": [0.41, 4.94, 9.56], "N31": [5.6, 9.84, 10.6], "N32": [5.9, 3.23, 7.0], "N33": [0.13, 6.4, 4.53], "N34": [2.65, 0.86, 4.87], "N35": [6.21, 8.26, 3.45], "N36": [6.58, 3.26, 1.05], "N37": [10.32, 7.41, 7.2], "N38": [2.17, 6.42, 11.23], "N39": [5.38, 3.5, 9.83], "O40": [4.33, 7.89, 5.35], "O41": [5.39, 3.59, 4.41], "O42": [4.85, 5.0, 0.46], "O43": [5.8, 5.7, 2.91], "O44": [6.05, 0.85, 8.27], "O45": [3.55, 0.02, 7.58], "O46": [10.53, 1.79, 8.65], "O47": [4.35, 5.33, 6.32], "O48": [3.27, 4.53, 8.61], "O49": [7.12, 5.39, 10.91], "O50": [9.33, 2.32, 4.76], "O51": [8.28, 7.71, 2.04], "O52": [7.72, 0.86, 0.13], "O53": [3.26, 2.95, 6.56], "O54": [5.73, 0.74, 5.55], "O55": [3.17, 4.92, 2.18], "O56": [9.19, 3.77, 10.67], "O57": [1.89, 7.54, 8.53], "O58": [3.61, 2.39, 2.49], "O59": [2.57, 3.73, 10.94], "O60": [8.31, -0.14, 4.65], "O61": [9.6, 10.22, 8.66], "O62": [3.36, 8.66, 0.29], "O63": [2.17, 3.65, 4.31], "O64": [8.97, 2.17, 2.0], "O65": [6.62, 1.28, 2.65], "O66": [8.96, 6.23, 9.4], "O67": [0.69, 4.64, 0.92], "O68": [8.75, 5.17, 3.04], "O69": [10.76, 0.79, 3.36], "O70": [9.62, 6.13, 0.47], "O71": [10.89, 8.16, 10.39], "O72": [1.35, 1.44, 1.63], "O73": [0.79, 2.49, 5.97], "O74": [1.96, 9.22, 5.37], "O75": [1.73, 5.15, 6.59], "O76": [4.94, 7.91, 8.85], "O77": [6.12, 5.7, 8.39], "O78": [7.99, 1.48, 6.75], "O79": [5.44, 9.36, 6.83], "O80": [8.77, 7.02, 5.28], "O81": [7.54, 7.78, 7.85], "O82": [10.33, 10.18, 1.06], "O83": [6.92, 9.84, 1.54], "O84": [10.72, 8.76, 4.64], "O85": [3.07, 1.92, 9.27], "O86": [7.95, 4.03, 8.35], "O87": [1.12, 0.15, 8.35], "O88": [0.06, 7.61, 2.02], "O89": [4.17, 0.23, 1.01], "Si90": [2.61, 0.43, 8.86], "Si91": [5.66, 4.38, 5.75], "Si92": [6.31, 4.06, 8.46], "Si93": [2.3, 2.42, 5.38], "Si94": [6.02, 4.16, 11.29], "Si95": [10.72, 0.36, 7.96], "Si96": [0.38, 0.22, 2.14], "Si97": [9.03, 0.92, 5.64], "Si98": [1.39, 4.95, 10.96], "Si99": [10.34, 7.39, 5.42], "Si100": [8.78, 5.3, 10.76], "Si101": [3.14, 4.48, 7.02], "Si102": [9.96, 2.28, 3.25], "Si103": [7.15, 10.2, -0.09], "Si104": [4.07, 10.05, -0.21], "Si105": [6.72, 8.21, 1.81], "Si106": [4.5, 8.25, 3.76], "Si107": [7.47, 1.9, 1.4], "Si108": [3.61, 3.38, 9.73], "Si109": [6.37, 1.56, 6.84], "Os110": [3.77, 10.14, 5.66]}}, "gap_in_hse06_ev": 4.3, "gap_in_r2scan_ev": 3.34, "levels": [{"charges": "+2/+1", "above_valence_edge_in_hse06_ev": 0.94, "below_conduction_edge_in_hse06_ev": 3.37, "above_valence_edge_in_r2scan_ev": 0.52}, {"charges": "+1/0", "above_valence_edge_in_hse06_ev": 1.74, "below_conduction_edge_in_hse06_ev": 2.56, "above_valence_edge_in_r2scan_ev": 1.29}, {"charges": "0/−1", "above_valence_edge_in_hse06_ev": 2.45, "below_conduction_edge_in_hse06_ev": 1.85, "above_valence_edge_in_r2scan_ev": 1.91}, {"charges": "−1/−2", "above_valence_edge_in_hse06_ev": 3.16, "below_conduction_edge_in_hse06_ev": 1.14, "above_valence_edge_in_r2scan_ev": 2.49}], "vertical_levels": [{"from_charge": "+2", "to_charge": "+1", "above_valence_edge_in_hse06_ev": 1.89, "below_conduction_edge_in_hse06_ev": 2.41}, {"from_charge": "+1", "to_charge": "+2", "above_valence_edge_in_hse06_ev": 0.04, "below_conduction_edge_in_hse06_ev": 4.26}, {"from_charge": "+1", "to_charge": "0", "above_valence_edge_in_hse06_ev": 2.78, "below_conduction_edge_in_hse06_ev": 1.52}, {"from_charge": "0", "to_charge": "+1", "above_valence_edge_in_hse06_ev": 0.78, "below_conduction_edge_in_hse06_ev": 3.53}, {"from_charge": "0", "to_charge": "−1", "above_valence_edge_in_hse06_ev": 3.37, "below_conduction_edge_in_hse06_ev": 0.93}, {"from_charge": "−1", "to_charge": "0", "above_valence_edge_in_hse06_ev": 1.54, "below_conduction_edge_in_hse06_ev": 2.76}, {"from_charge": "−1", "to_charge": "−2", "above_valence_edge_in_hse06_ev": 4.13, "below_conduction_edge_in_hse06_ev": 0.18}, {"from_charge": "−2", "to_charge": "−1", "above_valence_edge_in_hse06_ev": 2.04, "below_conduction_edge_in_hse06_ev": 2.27}], "u_by_charge_in_hse06_ev": {"+1": 0.8, "0": 0.71, "−1": 0.71}, "states_in_hse06": [{"charge": "+2", "unpaired_electrons": 2, "carriers": "on or beside the defect", "lowest_of_the_charges_tried_at_fermi_levels": "below 0.94 eV", "formation_energy_in_r2scan_ev": 6.51, "correction_included_in_hse06_ev": 0.29, "bonds_of_the_added_Os": "N at 1.77, O at 1.86, N at 2.02, O at 2.04, O at 2.04, O at 2.11 Å", "atoms_with_most_spin": [{"atom": "Os110", "spin": 1.38}, {"atom": "O74", "spin": 0.21, "from_the_added_atom_angstrom": 1.9, "bonds": "Os at 1.86, Hf at 2.17, Hf at 2.54 Å"}], "other_minima": [{"uncorrected_energy_over_this_in_hse06_ev": 0.2, "unpaired_electrons": 4, "carriers": "some trapped elsewhere in the film"}], "unpaired_electrons_tried_in_either_method": [0, 2, 4], "starts": {"HSE06": 2, "r²SCAN": 22}, "largest_force_ev_per_angstrom": 0.018, "relaxed_positions_of_atoms_that_moved_over_0.15_angstrom": {"Hf3": [3.18, 0.51, 2.59], "Hf13": [0.7, 10.84, 5.08], "Hf15": [4.92, 9.99, 8.47], "N20": [3.04, 10.17, 9.7], "N23": [4.33, 10.21, 3.79], "N34": [2.81, 0.95, 4.77], "N37": [10.26, 7.27, 7.23], "O40": [4.46, 7.31, 5.3], "O43": [5.46, 5.96, 3.18], "O44": [6.21, 0.67, 8.26], "O45": [3.7, 0.22, 7.45], "O47": [4.44, 5.19, 6.44], "O61": [9.77, 10.17, 8.66], "O73": [0.85, 2.31, 5.77], "O74": [2.3, 9.43, 5.5], "O79": [5.1, 9.26, 6.58], "O80": [8.79, 7.25, 5.17], "O84": [11.07, 8.73, 4.9], "O87": [1.24, 0.17, 8.06], "Si90": [2.68, 0.49, 8.71], "Si106": [4.7, 7.38, 3.74], "Os110": [3.86, 10.44, 5.48]}}, {"charge": "+1", "unpaired_electrons": 3, "carriers": "on or beside the defect", "lowest_of_the_charges_tried_at_fermi_levels": "above 0.94 eV and below 1.74 eV", "formation_energy_in_r2scan_ev": 7.03, "correction_included_in_hse06_ev": 0.02, "bonds_of_the_added_Os": "N at 1.85, O at 1.95, N at 2.01, O at 2.07, O at 2.07, O at 2.11 Å", "atoms_with_most_spin": [{"atom": "Os110", "spin": 1.9}, {"atom": "N23", "spin": 0.44, "from_the_added_atom_angstrom": 1.9, "bonds": "Os at 1.85, Hf at 2.08, Hf at 2.10 Å"}, {"atom": "O74", "spin": 0.14, "from_the_added_atom_angstrom": 1.9, "bonds": "Os at 1.95, Hf at 2.12, Hf at 2.34 Å"}], "other_minima": [{"uncorrected_energy_over_this_in_hse06_ev": 0.09, "unpaired_electrons": 1}], "unpaired_electrons_tried_in_either_method": [1, 3], "starts": {"HSE06": 2, "r²SCAN": 14}, "largest_force_ev_per_angstrom": 0.029, "relaxed_positions_of_atoms_that_moved_over_0.15_angstrom": {"Hf15": [4.87, 9.98, 8.46], "N23": [4.32, 10.21, 3.71], "N34": [2.76, 0.95, 4.77], "O40": [4.45, 7.32, 5.29], "O43": [5.46, 5.94, 3.18], "O44": [6.12, 0.7, 8.26], "O47": [4.42, 5.19, 6.43], "O73": [0.81, 2.37, 5.79], "O74": [2.2, 9.41, 5.37], "O79": [5.14, 9.26, 6.58], "O84": [10.96, 8.76, 4.82], "Si106": [4.7, 7.38, 3.73], "Os110": [3.83, 10.49, 5.47]}}, {"charge": "0", "unpaired_electrons": 2, "carriers": "on or beside the defect", "lowest_of_the_charges_tried_at_fermi_levels": "above 1.74 eV and below 2.45 eV", "formation_energy_in_r2scan_ev": 8.32, "bonds_of_the_added_Os": "N at 1.96, O at 2.00, O at 2.01, N at 2.03, O at 2.10, O at 2.15 Å", "atoms_with_most_spin": [{"atom": "Os110", "spin": 1.46}, {"atom": "N23", "spin": 0.12, "from_the_added_atom_angstrom": 2.0, "bonds": "Si at 1.79, Os at 1.96, Hf at 2.16, Hf at 2.18 Å"}], "unpaired_electrons_tried_in_either_method": [0, 2, 4], "starts": {"HSE06": 1, "r²SCAN": 12}, "largest_force_ev_per_angstrom": 0.026, "relaxed_positions_of_atoms_that_moved_over_0.15_angstrom": {"Hf15": [4.88, 10.0, 8.47], "N34": [2.72, 0.96, 4.75], "O40": [4.5, 7.44, 5.2], "O73": [0.81, 2.41, 5.83], "O74": [2.13, 9.43, 5.43], "O79": [5.19, 9.28, 6.63], "O84": [10.88, 8.77, 4.78], "Os110": [3.79, 10.53, 5.57]}}, {"charge": "−1", "unpaired_electrons": 1, "carriers": "on or beside the defect", "lowest_of_the_charges_tried_at_fermi_levels": "above 2.45 eV and below 3.16 eV", "formation_energy_in_r2scan_ev": 10.22, "correction_included_in_hse06_ev": 0.2, "bonds_of_the_added_Os": "N at 2.01, O at 2.03, O at 2.08, N at 2.12, O at 2.14, O at 2.27 Å", "atoms_with_most_spin": [{"atom": "Os110", "spin": 0.78}], "other_minima": [{"uncorrected_energy_over_this_in_hse06_ev": 1.01, "unpaired_electrons": 3}], "unpaired_electrons_tried_in_either_method": [1, 3, 5], "starts": {"HSE06": 2, "r²SCAN": 18}, "largest_force_ev_per_angstrom": 0.017, "relaxed_positions_of_atoms_that_moved_over_0.15_angstrom": {"Hf15": [4.86, 10.0, 8.41], "N34": [2.62, 0.99, 4.73], "O40": [4.49, 7.44, 5.21], "O74": [2.08, 9.3, 5.35], "O79": [5.33, 9.25, 6.63], "Os110": [3.77, 10.51, 5.57]}}, {"charge": "−2", "unpaired_electrons": 0, "carriers": "on or beside the defect", "lowest_of_the_charges_tried_at_fermi_levels": "above 3.16 eV", "formation_energy_in_r2scan_ev": 12.71, "correction_included_in_hse06_ev": 0.68, "bonds_of_the_added_Os": "O at 2.09, N at 2.11, N at 2.12, O at 2.14, O at 2.19, O at 2.31 Å", "unpaired_electrons_tried_in_either_method": [0, 2, 4], "starts": {"HSE06": 1, "r²SCAN": 14}, "largest_force_ev_per_angstrom": 0.016, "relaxed_positions_of_atoms_that_moved_over_0.15_angstrom": {"Hf2": [6.22, 10.65, 3.91], "Hf15": [4.9, 10.02, 8.35], "N23": [4.27, 9.91, 3.46], "N31": [5.59, 9.78, 10.45], "N34": [2.61, 0.98, 4.73], "O40": [4.44, 7.46, 5.23], "O54": [5.8, 0.88, 5.62], "O74": [2.1, 9.29, 5.26], "O79": [5.45, 9.29, 6.57], "O89": [4.09, 0.26, 0.85], "Os110": [3.88, 10.55, 5.43]}}]}